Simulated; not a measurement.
{"formula": "BiGaTeO6", "space_group": "P312", "property": "point defect", "of": {"defect": "Cr on Ga's site"}, "method": {"name": "r²SCAN supercell at one k-point, searched from several starting structures in PBEsol, relaxed in VASP, given its energies by single points in our DFT code, corrected for its size, and set against HSE06's band edges", "program": "VASP 6.6.1 for the supercells' structures, with our DFT code for their energies, our DFT code for the band edges and the permittivity, and pydefect 0.10.1 for the correction", "known_error": "Twenty-nine levels of Ti to Cu, nearly all in tetrahedral semiconductors, were 0.2 eV from measured ones on average, but both in gaps of over 3.5 eV were 0.8 too high; formation energies were 0.5 eV off for Schottky and Frenkel pairs, nearly all in halides, and a like calculation of neutral oxygen vacancies was 0.8 eV off. All those tests but the oxygen vacancies' had VASP's energies for the supercells, and not our DFT code's. The cells weren't relaxed again in our DFT code, which would usually change the energies only slightly. A capture's relaxation and emission peak are more sensitive to that."}, "notes": ["Charges from +3 to −3 were calculated, in a supercell of 72 atoms whose images lie 10.0 Å apart. There, at one mean-value k-point, away from Γ, VASP relaxed 37 defect structures with PBEsol, and then, with r²SCAN, the best at each charge that the defect held. A relaxation stops, often at its first step in the second functional, once it is predicted to gain under 4 meV more in the first or 8 meV in the second, and that gain is counted. One that runs out of steps may have up to 50 meV left. The size correction (after Kumagai and Oba) uses a static permittivity of 22 to 29 by axis.", "The remaining notes are on the crystal's structure and ground state.", "With spin–orbit coupling a gap in r²SCAN is usually too narrow, so it needn't be nearer the real one than the gap without."], "caution": "Some of these results are doubtful; see the notes after them.", "values": {"host_band_gap_eV": 3.58, "stable_charges": [2, 1, 0, -2], "further_charges_may_be_stable": true, "transition_levels": [{"charges": "+2/+1", "above_valence_band_eV": 0.29, "below_conduction_band_eV": 3.3}, {"charges": "+1/0", "above_valence_band_eV": 0.97, "below_conduction_band_eV": 2.62}, {"charges": "0/-2", "above_valence_band_eV": 3.0, "below_conduction_band_eV": 0.58}], "formation_energy_with_fermi_level_at_valence_band_top_eV": {"+3": -1.08, "+2": -1.27, "+1": -0.98, "0": -0.01, "-1": 3.22, "-2": 5.99}, "formation_energy_with_fermi_level_in_mid_gap_eV": -0.01, "growth_for_these_energies": {"favours_the_defect": "most", "chemical_potentials_from_elements_at_0_K_eV": {"Cr": -4.75, "Ga": -3.81}, "in_equilibrium_with": ["solid BiCrTeO₆ from the Materials Project"]}, "unpaired_electrons": {"+2": 1, "+1": 2, "0": 3, "-2": 3}, "capture_of_a_carrier": {"charge_before": 1, "captures": "electron", "zero_phonon_line_eV": 2.61, "relaxation_energy_eV": null, "mean_phonon_energy_meV": null, "huang_rhys_factor": null, "classical_barrier_to_nonradiative_capture_eV": null, "emission_peak_if_radiative_eV": null, "emission_width_at_300_K_eV": null}}, "structure": {"cell": {"a": 5.163, "c": 5.01}, "sites": [["Bi", "1a", 0, 0, 0], ["Ga", "1d", "1/3", "2/3", 0.5], ["Te", "1f", "2/3", "1/3", 0.5], ["O", "6l", 0.3741, 0.0073, 0.2854]], "relaxed_in": "r²SCAN", "starting_structure": "a calculated one from the Open Quantum Materials Database"}, "ground_state": {"method": "r²SCAN", "program": "our DFT code", "energy_above_hull_meV_per_atom": 0, "magnetic_order": "none"}, "notes_on_the_results": {"notes": ["Aligned by the mean electrostatic potential, HSE06's valence-band top lies 0.50 eV below r²SCAN's, and its conduction-band bottom 0.27 eV above r²SCAN's, whose gap is 2.81 eV with the supercell's settings. These values leave out spin–orbit coupling, which narrows the ground state's gap by 0.53 eV. Unless it is said below, a deep level stays put while those edges move, so its depth changes by that edge's shift.", "The formation energies and levels are from single points in our DFT code with r²SCAN, at the same k-point, on the structures that VASP relaxed: the perfect cell's and the defect's at charges of +3, +2, +1, 0, −1, −2 and −3. The elements' energies are our DFT code's too, as the chemical potentials are. The structures, the spins, the orbitals that decide which states count and the relaxation that follows a capture are VASP's. So are r²SCAN's own gap and band edges above, and the energy by which the perfect crystal traps a carrier, which therefore compares only roughly with the energies here.", "The level (0/−2) takes more than one electron at once (negative U), and there the charge −1 lies 0.23 eV higher.", "At a charge of +2, with one unpaired electron and 78% of the atoms' spin on one Cr, it has 6 O at 1.86 to 1.89 Å, where Ga had 6 O at 1.98 Å. At a charge of +1, with two unpaired electrons and 88% of the atoms' spin on one Cr, it has 6 O at 1.84 to 1.98 Å, where Ga had 6 O at 1.98 Å. At a charge of 0, with three unpaired electrons and 96% of the atoms' spin on one Cr, it has 6 O at 1.97 Å, where Ga had 6 O at 1.98 Å. At a charge of −2, with three unpaired electrons and 95% of the atoms' spin on one Cr, it has 6 O at 1.94 to 2.00 Å, where Ga had 6 O at 1.98 Å. At a charge of −3, with four unpaired electrons and 72% of the atoms' spin on one Cr, it has 6 O at 1.94 to 1.99 Å, where Ga had 6 O at 1.98 Å.", "At a charge of +1 the defect can capture an electron from the conduction-band bottom, which frees 2.61 eV. The energy that the atoms then give to phonons is too sensitive to the small forces that were left on the initial structure, so it isn't given, and nor is what follows from it. Any error in HSE06's gap passes into these energies. Transitions within Cr's own d or f shells weren't calculated. The electron is taken from its band's edge, though by this method it first traps itself in this crystal, by 0.61 eV, which would lower the zero-phonon line by as much.", "At a charge of −3 at least one starting structure didn't settle, or rearranged the whole cell, and is left out. Where Cr has a partly filled d or f shell, its levels are less sure, since r²SCAN misplaces such a shell. The spin isn't settled, since with two unpaired electrons the charge of −3 lies only about 0.01 eV higher than with four. That near the valence-band top, and at so high a charge, (+2/+1) may not lie in the gap at all, given the error of the correction for the cell's size.", "At a charge of −3, but for the move of the conduction-band bottom to HSE06's, electrons are bound hardly more deeply than in the perfect crystal, if at all, and may lie on the host. So that charge isn't counted. Whether a charge more negative than −2 is stable isn't known, since that turns on an energy that this method can't give.", "These numbers aren't settled, and are only for information. With the Fermi level at the valence-band top, the formation energy came out at 9.46 eV at a charge of −3. Counted from the valence-band top, the runs put the level (−2/−3) at 3.47 eV.", "O₂ is taken as no richer than at 1000 K and 1 bar, and all else is at 0 K. With the Fermi level less than 0.98 eV above the valence-band top, or less than 0.59 eV below the conduction-band bottom, its energy is below zero, so it would form until it had pushed the Fermi level back. When neutral it costs about nothing, so it mixes freely with the host.", "At a charge of +3, where it isn't stable, the last carriers may be the band's own, which only so small a cell holds near the defect. The level (+2/+1) lies inside r²SCAN's own valence band, and would leave the gap if it moved with that edge to HSE06's. By this method, the last electron at a charge of −2 is bound hardly more deeply, if at all, than one that traps itself in the perfect crystal, which gains 0.61 eV with its self-interaction avoided. So it may belong or pass to the host, and that charge may not be stable. Only the nearest neighbours are listed, so longer bonds may be left out. In such a compound of Bi, HSE06's gap may be too wide as well as too narrow, and the levels' depths err with it. The edges' error also passes into the formation energies of charged states, and of those with a shallow or localised carrier.", "The remaining notes are on the crystal's structure and ground state.", "Without spin–orbit coupling, a wide gap in r²SCAN of an oxide of Bi is typically within about 10% of the measured edge of absorption."]}, "run_times": {"this_property": ["Our DFT code, r²SCAN single point, 9 runs: from 7 s (9 atoms, 96 k-points) to 2.3 min (72 atoms, 1 k-point, spin-polarised, charged cell) on 4 vCPUs, summing to 13 min.", "Our DFT code, HSE06 single point with band energies (9 atoms, 96 k-points, bands at 3 k-points): 39 s on 16 vCPUs (AMD EPYC).", "Our DFT code, r²SCAN single point with band energies (9 atoms, 6×6×6 k-mesh, bands at 4 k-points): 10 s on 4 vCPUs (AMD EPYC).", "Our DFT code, r²SCAN DFPT Γ-point phonons, permittivity and Born charges with their ground state (9 atoms, 96 k-points, further k-points of its own for the field's response): 17 s on 16 vCPUs (AMD EPYC).", "pydefect, finite-size charge corrections, 42 runs: 2 to 4 s each on 4 vCPUs, summing to 1.8 min.", "Its runs, timed or not, include those on the perfect crystal, and any on an element, but not those behind its hull of competing phases."]}}